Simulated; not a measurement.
{"formula": "K2Hg(CN)4", "space_group": "Fd-3m", "property": "relaxed structure and ground state", "method": {"name": "optB86b-vdW", "program": "VASP 6.6.1", "in_general": "The crystal is relaxed with density functional theory in VASP, a plane-wave PAW code, using optB86b-vdW, a nonlocal van der Waals functional, with spin. DFT starts from a learned potential's guess (PET-MAD or PET-OMat) where that lies near the starting structure, and from the starting structure too where the guess goes far. A few collinear magnetic orders are tried wherever a moment survives, and the relaxation keeps the starting symmetry unless such an order lowers it. All this is at 0 K, for perfectly ordered crystals, without zero-point energy, spin–orbit coupling or a Hubbard U. VASP gives the energies, forces and stresses, and our own optimiser moves the atoms and the cell, with the stress corrected for the finite cutoff."}, "values": {"volume_Å3_per_atom": 23.7, "density_g_per_cm3": 2.44, "formation_energy_eV_per_atom": 0.015, "band_gap_eV": 5.8, "least_direct_gap_eV": 5.88, "magnetic_order": "none"}, "structure": {"origin_choice": 2, "cell": {"a": 12.777}, "sites": [["K", "16c", 0, 0, 0], ["Hg", "8b", 0.375, 0.375, 0.375], ["C", "32e", 0.2762, 0.2762, 0.2762], ["N", "32e", 0.2233, 0.2233, 0.2233]], "relaxed_in": "optB86b-vdW", "starting_structure": "a calculated one from the Materials Project", "before_relaxation": {"space_group": "Fd-3m", "origin_choice": 2, "cell": {"a": 13.026}, "sites": [["K", "16c", 0, 0, 0], ["Hg", "8b", 0.375, 0.375, 0.375], ["C", "32e", 0.2771, 0.2771, 0.2771], ["N", "32e", 0.2251, 0.2251, 0.2251]]}}, "notes_on_the_results": {"notes": ["Relaxed K₂Hg(CN)₄: space group Fd-3m, 22 atoms in the primitive cell, 23.70 Å³ per atom, 2.44 g/cm³", "Neighbours: K has 6 N at 2.89 Å [KN₆ octahedron, angles 76 to 104°]. Hg has 4 C at 2.19 Å [HgC₄ tetrahedron]. C has 1 N at 1.17 Å and 1 Hg at 2.19 Å (N–C–Hg 180°). N has 1 C at 1.17 Å and 3 K at 2.89 Å.", "Formation energy: 0.015 eV per atom, from bcc K (space group Im-3m), β-Hg (space group I4/mmm; optB86b-vdW puts this form 20 meV per atom lower than α-Hg), graphite (space group P6_3/mmc) and N₂ molecules.", "Magnetism: no moments survive from a start with parallel spins.", "Band gap (optB86b-vdW): 5.80 eV, indirect, from X to Γ. The least direct gap is 5.88 eV, at X."]}, "run_times": {"this_calculation": ["The learned potential PET-MAD, first guess at the structure, which DFT may not use (22 atoms): 12 s on 4 vCPUs (Intel Xeon).", "VASP, optB86b-vdW single point, 2 runs (22 atoms): 90 s (4×4×4 k-mesh) and 3.0 min (2×2×2 k-mesh, spin-polarised, light settings) on 32 vCPUs.", "The learned potential PET-OMat, finite-difference Hessian to precondition DFT's relaxation (22 atoms): 9 s on 4 vCPUs (Intel Xeon).", "VASP, optB86b-vdW relaxation (22 atoms, 2×2×2 k-mesh, 4 steps): 2.9 min on 32 vCPUs (Intel Xeon).", "VASP, optB86b-vdW single point with band energies (22 atoms, 16 k-points, bands at 51 k-points): 4.9 min on 32 vCPUs (AMD EPYC).", "Together these used 6.6 vCPU-hours."]}}